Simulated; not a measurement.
{"formula": "Rb2SrV4O12", "space_group": "P4/nbm", "property": "infrared spectrum", "method": {"name": "r²SCAN, from the harmonic vibrations at Γ and the Born charges", "program": "dft", "known_error": "In our tests of r²SCAN on 200 measured infrared and Raman lines of 41 crystals, half of the frequencies were within 1.6% and nine in ten within 7%, soft ones worst, but no intensity was compared with a measurement."}, "notes": ["By symmetry, the optical modes are 6A1g + 5B1g + 7B2g + 13Eg, seen in Raman spectra alone; 9A2u + 15Eu, seen in infrared spectra alone; and 6A1u + 7A2g + 8B1u + 7B2u, seen in neither.", "Only a few kinds of bond are examined in naming a mode's motion, so it may also stretch others.", "The lines are at their harmonic, transverse frequencies. Stability away from Γ wasn't calculated. Intensities are areas, averaged over directions and for a mole of the formula as it's written. A relative one has the largest as 100, and is null where symmetry forbids the line. Brackets give the direction of the field that is absorbed. Only the main shares of the kinetic energy are given.", "The remaining notes are on the crystal's structure and ground state.", "In a chromate or an alkali metal's vanadate, the gap in r²SCAN can be too wide, as four were by 15 to 23% in our tests."], "caution": "Some of these results are doubtful; see the notes after them.", "values": {"infrared_active_lines": 24, "strongest_line_cm-1": 838, "its_intensity_km_per_mol": 8696, "total_intensity_km_per_mol": 14262, "highest_polar_longitudinal_frequency_cm-1": 1026, "lines": [{"frequency_cm-1": 13, "symmetry": "A2u (∥ c)", "relative_intensity": 0, "raman_active": false, "kinetic_energy": "O 52%, Rb 40%"}, {"frequency_cm-1": 20, "symmetry": "A2g", "relative_intensity": null, "raman_active": false, "kinetic_energy": "O 63%, V 30%", "motion": "turns V₄O₁₂ groups"}, {"frequency_cm-1": 23, "symmetry": "B2u", "relative_intensity": null, "raman_active": false, "kinetic_energy": "O 66%, V 18%, Rb 17%", "motion": "bends V₄O₁₂ groups"}, {"frequency_cm-1": 43, "symmetry": "Eu (⊥ c)", "relative_intensity": 0, "raman_active": false, "kinetic_energy": "Rb 55%, O 37%"}, {"frequency_cm-1": 46, "symmetry": "Eu (⊥ c)", "relative_intensity": 0, "raman_active": false, "kinetic_energy": "Rb 56%, O 27%, V 16%"}, {"frequency_cm-1": 56, "symmetry": "A2u (∥ c)", "relative_intensity": 0, "raman_active": false, "kinetic_energy": "Rb 72%, O 20%"}, {"frequency_cm-1": 60, "symmetry": "Eg", "relative_intensity": null, "raman_active": true, "kinetic_energy": "O 65%, V 35%", "motion": "turns V₄O₁₂ groups"}, {"frequency_cm-1": 62, "symmetry": "B2g", "relative_intensity": null, "raman_active": true, "kinetic_energy": "O 67%, V 33%", "motion": "shifts V₄O₁₂ groups"}, {"frequency_cm-1": 65, "symmetry": "B1u", "relative_intensity": null, "raman_active": false, "kinetic_energy": "Rb 96%"}, {"frequency_cm-1": 77, "symmetry": "B1u", "relative_intensity": null, "raman_active": false, "kinetic_energy": "Rb 90%"}, {"frequency_cm-1": 78, "symmetry": "Eu (⊥ c)", "relative_intensity": 0, "raman_active": false, "kinetic_energy": "Rb 73%, O 18%"}, {"frequency_cm-1": 80, "symmetry": "B2u", "relative_intensity": null, "raman_active": false, "kinetic_energy": "Rb 60%, O 21%, V 19%"}, {"frequency_cm-1": 81, "symmetry": "Eg", "relative_intensity": null, "raman_active": true, "kinetic_energy": "O 43%, V 34%, Sr 23%"}, {"frequency_cm-1": 86, "symmetry": "A1u", "relative_intensity": null, "raman_active": false, "kinetic_energy": "Rb 95%"}, {"frequency_cm-1": 89, "symmetry": "B2g", "relative_intensity": null, "raman_active": true, "kinetic_energy": "O 73%, V 27%", "motion": "bends V₄O₁₂ groups"}, {"frequency_cm-1": 89, "symmetry": "A2u (∥ c)", "relative_intensity": 0, "raman_active": false, "kinetic_energy": "Rb 39%, O 38%, Sr 17%"}, {"frequency_cm-1": 94, "symmetry": "B2g", "relative_intensity": null, "raman_active": true, "kinetic_energy": "O 98%", "motion": "bends V₄O₁₂ groups"}, {"frequency_cm-1": 100, "symmetry": "A2g", "relative_intensity": null, "raman_active": false, "kinetic_energy": "Sr 58%, V 21%, O 21%"}, {"frequency_cm-1": 104, "symmetry": "Eu (⊥ c)", "relative_intensity": 0, "raman_active": false, "kinetic_energy": "Rb 42%, O 38%, V 18%"}, {"frequency_cm-1": 106, "symmetry": "A1g", "relative_intensity": null, "raman_active": true, "kinetic_energy": "O 97%", "motion": "bends V₄O₁₂ groups"}, {"frequency_cm-1": 114, "symmetry": "Eu (⊥ c)", "relative_intensity": 0, "raman_active": false, "kinetic_energy": "O 55%, Rb 38%"}, {"frequency_cm-1": 117, "symmetry": "A2g", "relative_intensity": null, "raman_active": false, "kinetic_energy": "O 48%, Sr 34%, V 18%"}, {"frequency_cm-1": 121, "symmetry": "B1g", "relative_intensity": null, "raman_active": true, "kinetic_energy": "V 58%, O 42%", "motion": "bends V₄O₁₂ groups"}, {"frequency_cm-1": 124, "symmetry": "A2u (∥ c)", "relative_intensity": 4, "raman_active": false, "kinetic_energy": "Sr 40%, O 33%, Rb 15%"}, {"frequency_cm-1": 130, "symmetry": "Eg", "relative_intensity": null, "raman_active": true, "kinetic_energy": "O 61%, V 21%, Sr 18%"}, {"frequency_cm-1": 131, "symmetry": "B1u", "relative_intensity": null, "raman_active": false, "kinetic_energy": "O 79%", "motion": "bends V₄O₁₂ groups"}, {"frequency_cm-1": 135, "symmetry": "B2u", "relative_intensity": null, "raman_active": false, "kinetic_energy": "O 41%, V 35%, Rb 23%", "motion": "turns V₄O₁₂ groups"}, {"frequency_cm-1": 140, "symmetry": "A2u (∥ c)", "relative_intensity": 0, "raman_active": false, "kinetic_energy": "O 72%, Sr 20%", "motion": "bends V₄O₁₂ groups"}, {"frequency_cm-1": 144, "symmetry": "A1u", "relative_intensity": null, "raman_active": false, "kinetic_energy": "V 55%, O 43%", "motion": "bends V₄O₁₂ groups"}, {"frequency_cm-1": 144, "symmetry": "Eg", "relative_intensity": null, "raman_active": true, "kinetic_energy": "Sr 50%, O 46%"}, {"frequency_cm-1": 149, "symmetry": "Eu (⊥ c)", "relative_intensity": 5, "raman_active": false, "kinetic_energy": "Sr 75%"}, {"frequency_cm-1": 191, "symmetry": "A2u (∥ c)", "relative_intensity": 0, "raman_active": false, "kinetic_energy": "O 81%, V 16%", "motion": "bends V₄O₁₂ groups"}, {"frequency_cm-1": 217, "symmetry": "Eu (⊥ c)", "relative_intensity": 2, "raman_active": false, "kinetic_energy": "O 91%", "motion": "bends V₄O₁₂ groups"}, {"frequency_cm-1": 218, "symmetry": "Eg", "relative_intensity": null, "raman_active": true, "kinetic_energy": "O 92%", "motion": "bends V₄O₁₂ groups"}, {"frequency_cm-1": 233, "symmetry": "A1u", "relative_intensity": null, "raman_active": false, "kinetic_energy": "O 90%", "motion": "bends V₄O₁₂ groups"}, {"frequency_cm-1": 234, "symmetry": "Eg", "relative_intensity": null, "raman_active": true, "kinetic_energy": "O 84%, V 16%", "motion": "bends V₄O₁₂ groups"}, {"frequency_cm-1": 245, "symmetry": "B2u", "relative_intensity": null, "raman_active": false, "kinetic_energy": "O 58%, V 42%", "motion": "bends V₄O₁₂ groups"}, {"frequency_cm-1": 245, "symmetry": "Eu (⊥ c)", "relative_intensity": 0, "raman_active": false, "kinetic_energy": "O 72%, V 27%", "motion": "bends V₄O₁₂ groups"}, {"frequency_cm-1": 250, "symmetry": "B2g", "relative_intensity": null, "raman_active": true, "kinetic_energy": "O 81%, V 19%", "motion": "bends V₄O₁₂ groups"}, {"frequency_cm-1": 255, "symmetry": "Eg", "relative_intensity": null, "raman_active": true, "kinetic_energy": "O 63%, V 33%", "motion": "bends V₄O₁₂ groups"}, {"frequency_cm-1": 259, "symmetry": "A1g", "relative_intensity": null, "raman_active": true, "kinetic_energy": "O 71%, V 29%", "motion": "bends V₄O₁₂ groups"}, {"frequency_cm-1": 261, "symmetry": "B1u", "relative_intensity": null, "raman_active": false, "kinetic_energy": "O 76%, V 24%", "motion": "bends V₄O₁₂ groups"}, {"frequency_cm-1": 262, "symmetry": "B1g", "relative_intensity": null, "raman_active": true, "kinetic_energy": "O 99%", "motion": "bends V₄O₁₂ groups"}, {"frequency_cm-1": 265, "symmetry": "Eu (⊥ c)", "relative_intensity": 0, "raman_active": false, "kinetic_energy": "O 80%, V 19%", "motion": "bends V₄O₁₂ groups"}, {"frequency_cm-1": 268, "symmetry": "A2g", "relative_intensity": null, "raman_active": false, "kinetic_energy": "O 61%, V 37%", "motion": "bends V₄O₁₂ groups"}, {"frequency_cm-1": 308, "symmetry": "A2g", "relative_intensity": null, "raman_active": false, "kinetic_energy": "O 58%, V 42%", "motion": "bends V₄O₁₂ groups"}, {"frequency_cm-1": 324, "symmetry": "B1u", "relative_intensity": null, "raman_active": false, "kinetic_energy": "O 97%", "motion": "bends V₄O₁₂ groups"}, {"frequency_cm-1": 334, "symmetry": "A1g", "relative_intensity": null, "raman_active": true, "kinetic_energy": "O 93%", "motion": "bends V₄O₁₂ groups"}, {"frequency_cm-1": 340, "symmetry": "Eu (⊥ c)", "relative_intensity": 2, "raman_active": false, "kinetic_energy": "O 84%, V 15%", "motion": "bends V₄O₁₂ groups"}, {"frequency_cm-1": 346, "symmetry": "B2u", "relative_intensity": null, "raman_active": false, "kinetic_energy": "O 67%, V 33%", "motion": "bends V₄O₁₂ groups"}, {"frequency_cm-1": 353, "symmetry": "Eg", "relative_intensity": null, "raman_active": true, "kinetic_energy": "O 89%", "motion": "bends V₄O₁₂ groups"}, {"frequency_cm-1": 353, "symmetry": "A1g", "relative_intensity": null, "raman_active": true, "kinetic_energy": "O 100%", "motion": "bends V₄O₁₂ groups"}, {"frequency_cm-1": 353, "symmetry": "B1u", "relative_intensity": null, "raman_active": false, "kinetic_energy": "O 98%", "motion": "bends V₄O₁₂ groups"}, {"frequency_cm-1": 356, "symmetry": "B2g", "relative_intensity": null, "raman_active": true, "kinetic_energy": "O 86%", "motion": "bends V₄O₁₂ groups"}, {"frequency_cm-1": 362, "symmetry": "A2u (∥ c)", "relative_intensity": 0, "raman_active": false, "kinetic_energy": "O 81%, V 18%", "motion": "bends V₄O₁₂ groups"}, {"frequency_cm-1": 363, "symmetry": "B1g", "relative_intensity": null, "raman_active": true, "kinetic_energy": "O 86%", "motion": "bends V₄O₁₂ groups"}, {"frequency_cm-1": 367, "symmetry": "Eu (⊥ c)", "relative_intensity": 2, "raman_active": false, "kinetic_energy": "O 86%", "motion": "bends V₄O₁₂ groups"}, {"frequency_cm-1": 376, "symmetry": "Eg", "relative_intensity": null, "raman_active": true, "kinetic_energy": "O 85%", "motion": "bends V₄O₁₂ groups"}, {"frequency_cm-1": 379, "symmetry": "A1u", "relative_intensity": null, "raman_active": false, "kinetic_energy": "O 90%", "motion": "bends V₄O₁₂ groups"}, {"frequency_cm-1": 444, "symmetry": "B1u", "relative_intensity": null, "raman_active": false, "kinetic_energy": "O 57%, V 43%", "motion": "stretches V–O symmetrically"}, {"frequency_cm-1": 457, "symmetry": "A1g", "relative_intensity": null, "raman_active": true, "kinetic_energy": "O 59%, V 41%", "motion": "stretches V–O symmetrically"}, {"frequency_cm-1": 504, "symmetry": "Eu (⊥ c)", "relative_intensity": 6, "raman_active": false, "kinetic_energy": "V 60%, O 40%", "motion": "stretches V–O"}, {"frequency_cm-1": 513, "symmetry": "Eg", "relative_intensity": null, "raman_active": true, "kinetic_energy": "V 58%, O 42%", "motion": "stretches V–O"}, {"frequency_cm-1": 557, "symmetry": "A2u (∥ c)", "relative_intensity": 0, "raman_active": false, "kinetic_energy": "V 73%, O 27%", "motion": "stretches V–O"}, {"frequency_cm-1": 583, "symmetry": "B2g", "relative_intensity": null, "raman_active": true, "kinetic_energy": "V 70%, O 30%", "motion": "stretches V–O"}, {"frequency_cm-1": 694, "symmetry": "A2g", "relative_intensity": null, "raman_active": false, "kinetic_energy": "O 82%, V 18%", "motion": "stretches V–O antisymmetrically"}, {"frequency_cm-1": 694, "symmetry": "B2u", "relative_intensity": null, "raman_active": false, "kinetic_energy": "O 82%, V 18%", "motion": "stretches V–O antisymmetrically"}, {"frequency_cm-1": 838, "symmetry": "Eu (⊥ c)", "relative_intensity": 100, "raman_active": false, "kinetic_energy": "O 78%, V 22%", "motion": "stretches V–O"}, {"frequency_cm-1": 857, "symmetry": "B1g", "relative_intensity": null, "raman_active": true, "kinetic_energy": "O 75%, V 25%", "motion": "stretches V–O"}, {"frequency_cm-1": 859, "symmetry": "Eg", "relative_intensity": null, "raman_active": true, "kinetic_energy": "O 75%, V 25%", "motion": "stretches V–O"}, {"frequency_cm-1": 906, "symmetry": "B2u", "relative_intensity": null, "raman_active": false, "kinetic_energy": "O 65%, V 35%", "motion": "stretches V–O antisymmetrically"}, {"frequency_cm-1": 914, "symmetry": "B2g", "relative_intensity": null, "raman_active": true, "kinetic_energy": "O 65%, V 35%", "motion": "stretches V–O antisymmetrically"}, {"frequency_cm-1": 925, "symmetry": "Eu (⊥ c)", "relative_intensity": 2, "raman_active": false, "kinetic_energy": "O 66%, V 34%", "motion": "stretches V–O antisymmetrically"}, {"frequency_cm-1": 933, "symmetry": "Eg", "relative_intensity": null, "raman_active": true, "kinetic_energy": "O 67%, V 33%", "motion": "stretches V–O antisymmetrically"}, {"frequency_cm-1": 938, "symmetry": "A2g", "relative_intensity": null, "raman_active": false, "kinetic_energy": "O 66%, V 34%", "motion": "stretches V–O antisymmetrically"}, {"frequency_cm-1": 939, "symmetry": "A2u (∥ c)", "relative_intensity": 37, "raman_active": false, "kinetic_energy": "O 66%, V 34%", "motion": "stretches V–O antisymmetrically"}, {"frequency_cm-1": 946, "symmetry": "A1u", "relative_intensity": null, "raman_active": false, "kinetic_energy": "O 96%", "motion": "stretches V–O"}, {"frequency_cm-1": 956, "symmetry": "B1g", "relative_intensity": null, "raman_active": true, "kinetic_energy": "O 97%", "motion": "stretches V–O"}, {"frequency_cm-1": 971, "symmetry": "Eu (⊥ c)", "relative_intensity": 2, "raman_active": false, "kinetic_energy": "O 88%", "motion": "stretches V–O"}, {"frequency_cm-1": 974, "symmetry": "Eg", "relative_intensity": null, "raman_active": true, "kinetic_energy": "O 88%", "motion": "stretches V–O"}, {"frequency_cm-1": 983, "symmetry": "A1u", "relative_intensity": null, "raman_active": false, "kinetic_energy": "O 78%, V 22%", "motion": "stretches V–O symmetrically"}, {"frequency_cm-1": 992, "symmetry": "B1u", "relative_intensity": null, "raman_active": false, "kinetic_energy": "O 80%, V 20%", "motion": "stretches V–O symmetrically"}, {"frequency_cm-1": 1002, "symmetry": "A1g", "relative_intensity": null, "raman_active": true, "kinetic_energy": "O 80%, V 20%", "motion": "stretches V–O symmetrically"}]}, "structure": {"origin_choice": 2, "cell": {"a": 11.063, "c": 5.488}, "sites": [["Rb", "4e", 0, 0, 0], ["Sr", "2a", 0.25, 0.25, 0], ["V", "8l", 0.5284, 0.25, 0.5], ["O", "8m", 0.1217, 0.8783, 0.4322], ["O", "16n", 0.0559, 0.2208, 0.261]], "relaxed_in": "r²SCAN", "starting_structure": "a calculated one from the Materials Project"}, "ground_state": {"method": "r²SCAN", "program": "dft", "energy_above_hull_meV_per_atom": 2, "magnetic_order": "none"}, "notes_on_the_results": {"notes": ["The Born charges, as means over directions and each element's atoms, are 1.27 for Rb, 3.44 for Sr, 3.64 for V and −1.71 for O. A line's dipole needn't follow from the mean Born charges, since their principal values run from 0.92 to 1.52 for Rb and from −4.54 to −0.46 for O.", "The polar mode at 13 cm⁻¹ is so soft that a small error in the forces would move it far.", "The lowest vibration at Γ, at 13 cm⁻¹, is too near zero to tell whether the crystal would distort."]}, "run_times": {"this_property": ["r²SCAN DFPT Γ-point phonons, permittivity and Born charges with their ground state (38 atoms, 12 k-points, further k-points of its own for the field's response): 3.0 min on 4 vCPUs (Intel Xeon 6975P-C)."]}}